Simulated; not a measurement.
{"formula": "TbCo2Ge2", "space_group": "I4/mmm", "property": "magnetic moments under pressure", "method": {"name": "r²SCAN, from cells of slightly less and more volume with the shape and atoms relaxed, at 0 K", "program": "our DFT code", "known_error": "In our tests of r²SCAN on three strongly magnetic metals, the net moment's fall with pressure was within 12% of the measured one in two of them, but three times too small in YFe₂, and in 29 crystals whose d ln m/d ln V was 1 or more, another meta-GGA found no magnetic order in half, and typically differed by a factor of two in the rest; none of those tests used our PAW files with 4f in the core."}, "notes": ["The remaining notes are on the crystal's structure and ground state.", "Tb is calculated as trivalent, with its 4f electrons held in the core, so their moment and levels are left out. Its PAW file is pslibrary's, regenerated with an added f projector that was set by agreement with VASP.", "r²SCAN can give a metal moments that are too large, or that the real one lacks, and can choose the wrong order."], "caution": "The crystal's structure or ground state is in some doubt; see the notes after the results.", "structure": {"cell": {"a": 4.008, "c": 9.843}, "sites": [["Tb", "2a", 0, 0, 0], ["Co", "4d", 0, 0.5, 0.25], ["Ge", "4e", 0, 0, 0.3693]], "relaxed_in": "r²SCAN", "starting_structure": "a measured one from the Crystallography Open Database"}, "values": {"log_moment_slope_with_log_volume": 3.49, "hydrostatic_bulk_modulus_GPa": 123}, "ground_state": {"method": "r²SCAN", "program": "our DFT code", "energy_above_hull_meV_per_atom": 0, "magnetic_order_without_4f_moments": "antiferromagnetic"}, "notes_on_the_results": {"notes": ["With 2% less and more volume (steps of 0.02 in ln V), and the shape and atoms relaxed, in the same magnetic order, the pressure changes by +2.57 and −2.34 GPa, which is a bulk modulus of 123 GPa. Each 1% of volume changes a by 0.36% and c by 0.28%.", "The integral of the spin density's size, which is 0.44 μB per atom, changes by −7.19% when squeezed and by +6.77% when stretched, so d ln m/d ln V is 3.49.", "The remaining notes are on the crystal's structure and ground state.", "In its magnetic order, a distortion strains the crystal by up to 1.1%, which is averaged out in the structure that is given."]}, "run_times": {"this_property": ["Our DFT code, r²SCAN relaxation in a fixed cell, 6 runs (10 atoms, 560 k-points, spin-polarised): from 24 s (2 steps) to 46 s (3 steps) on 16 vCPUs (AMD EPYC), summing to 3.7 min."]}}